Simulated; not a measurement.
{"formula": "Y3In3Al", "space_group": "C2/m", "property": "orbital make-up of the electronic states", "method": {"name": "r²SCAN, with Löwdin's projections of the states", "program": "our DFT code", "known_error": "In our tests on 61 crystals, our DFT code and VASP agreed within 0.05 eV on a centre and 1 point on a share nine times in ten, but another choice of orbitals often changes a share by 10 to 60% of itself, and typically moves a centre by 0.1 eV, or by 0.3 for an early metal's d and 0.7 for a metal's p."}, "notes": ["Our DFT code projects the states on free atoms' orbitals, made orthogonal by Löwdin's method, and our own script averages over energy, so counts and shares are approximate.", "A shell's centre is the mean energy of the middle 80% of its filled states, over all its element's atoms, and its marks are the means around their 10% and 90% points. Its count includes its share of the bonds, so a formally empty shell has one too.", "Energies are from the Fermi level, and states are counted down to −17 eV. A shell may have gaps between its marks, so its centre is a mean and needn't be a level. Weight in a distant band can pull a mark far out, and the centre too.", "Densities of states are of both spins, and are converged to about 5%, except beside narrow peaks and in dips. Those at the Fermi level are averaged over about 0.1 eV, so beside a steep edge they take in its tail.", "The rest of the states lies in shells that aren't named, such as most elements' outer s, or in no orbital, as between the atoms. Most metals' empty p shells aren't projected on, so their neighbours' counts and shares take in part of that weight.", "The d shell of Y is wide enough to take in part of the neighbours' states, so its weight in the filled states and at the Fermi level can be too high.", "These states are calculated without spin–orbit coupling, which would split In 5p."], "caution": "The crystal's structure or ground state is in some doubt; see the notes after the results.", "values": {"filled_shells": {"Y 4d": {"electrons_per_atom": 2.0, "centre_eV": -1.61, "lower_mark_eV": -5.4, "upper_mark_eV": -0.2}, "In 5s": {"electrons_per_atom": 1.1, "centre_eV": -5.85, "lower_mark_eV": -7.9, "upper_mark_eV": -2.7}, "In 5p": {"electrons_per_atom": 2.4, "centre_eV": -2.18, "lower_mark_eV": -5.7, "upper_mark_eV": -0.6}, "Al 3p": {"electrons_per_atom": 2.2, "centre_eV": -2.92, "lower_mark_eV": -6.9, "upper_mark_eV": -0.8}}, "states_at_the_fermi_level_per_eV_per_atom": 0.53, "mean_states_per_eV_per_atom_in_ranges_from_the_fermi_level": {"−1.5 to 0 eV": 0.71, "−0.3 to 0 eV": 0.57, "0 to 0.3 eV": 0.57, "0 to 1.5 eV": 0.52}, "shares_at_the_fermi_level_percent": {"Y 4d": 67, "In 5p": 21, "Al 3p": 6, "In 5s": 2, "the rest": 5}, "states_at_the_fermi_level_per_eV_per_atom_of_its_element": {"Y 4d": 0.83, "In 5s": 0.025, "In 5p": 0.26, "Al 3p": 0.2}}, "structure": {"cell": {"a": 11.316, "b": 4.54, "c": 15.052, "beta": 108.99}, "sites": [["Y", "4i", 0.0219, 0, 0.3787], ["Y", "4i", 0.1037, 0, 0.9232], ["Y", "4i", 0.2356, 0, 0.2283], ["In", "4i", 0.3607, 0, 0.4583], ["In", "4i", 0.3827, 0, 0.9242], ["In", "4i", 0.483, 0, 0.7704], ["Al", "4i", 0.2671, 0, 0.6188]], "relaxed_in": "r²SCAN", "starting_structure": "a calculated one from the Alexandria database"}, "ground_state": {"method": "r²SCAN", "program": "our DFT code", "energy_above_hull_meV_per_atom": 30, "magnetic_order": "antiferromagnetic", "kind_of_order_is_decided_in_this_method": false}, "notes_on_the_results": {"notes": ["Within 1.5 eV of the Fermi level the density of states, per eV and atom and averaged over about 0.1 eV, is highest (0.88) at −1.15 eV. It stays above half of that from −2.43 to +1.03 eV, which reaches beyond those 1.5 eV. Within 1.5 eV of the Fermi level it is lowest (0.37) at +1.45 eV.", "The remaining notes are on the crystal's structure and ground state.", "The magnetic order is undecided, since the lowest states are too close to rank with confidence. DFT often gives a metal weak moments that the real one lacks, so this one's may not be real."]}, "run_times": {"this_property": ["Our DFT code, r²SCAN single point with density of states (28 atoms, 243 k-points, 768-point k-mesh for the density of states, spin-polarised): 7.5 min on 16 vCPUs (AMD EPYC)."]}}